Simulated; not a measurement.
{"formula": "Y3IrAl3Sn2", "space_group": "P-62m", "property": "orbital make-up of the electronic states", "method": {"name": "r²SCAN, with Löwdin's projections of the states", "program": "our DFT code", "known_error": "In our tests on 61 crystals, our DFT code and VASP agreed within 0.05 eV on a centre and 1 point on a share nine times in ten, but another choice of orbitals often changes a share by 10 to 60% of itself, and typically moves a centre by 0.1 eV, or by 0.3 for an early metal's d and 0.7 for a metal's p."}, "notes": ["Our DFT code projects the states on free atoms' orbitals, made orthogonal by Löwdin's method, and our own script averages over energy, so counts and shares are approximate.", "A shell's centre is the mean energy of the middle 80% of its filled states, over all its element's atoms, and its marks are the means around their 10% and 90% points. Its count includes its share of the bonds, so a formally empty shell has one too.", "Energies are from the Fermi level, and states are counted down to −12 eV, or −17 for Y 4d, Al 3p, Sn 5s and Sn 5p. A shell may have gaps between its marks, so its centre is a mean and needn't be a level. Weight in a distant band can pull a mark far out, and the centre too.", "Densities of states are of both spins, and are converged to about 5%, except beside narrow peaks and in dips. Those at the Fermi level are averaged over about 0.1 eV, so beside a steep edge they take in its tail.", "The rest of the states lies in shells that aren't named, such as most elements' outer s, or in no orbital, as between the atoms. Most metals' empty p shells aren't projected on, so their neighbours' counts and shares take in part of that weight.", "The d shell of Y is wide enough to take in part of the neighbours' states, so its weight in the filled states and at the Fermi level can be too high.", "These states are calculated without spin–orbit coupling, which would split Ir 5d and Sn 5p."], "structure": {"cell": {"a": 7.243, "c": 4.321}, "sites": [["Y", "3f", 0.3962, 0, 0], ["Ir", "1a", 0, 0, 0], ["Al", "3g", 0.7823, 0, 0.5], ["Sn", "2d", "1/3", "2/3", 0.5]], "relaxed_in": "r²SCAN", "starting_structure": "a calculated one from the Open Quantum Materials Database"}, "values": {"filled_shells": {"Y 4d": {"electrons_per_atom": 2.2, "centre_eV": -2.64, "lower_mark_eV": -6.7, "upper_mark_eV": -0.6}, "Ir 5d": {"electrons_per_atom": 8.1, "centre_eV": -3.2, "lower_mark_eV": -4.7, "upper_mark_eV": -1.9}, "Al 3p": {"electrons_per_atom": 2.2, "centre_eV": -3.67, "lower_mark_eV": -8.0, "upper_mark_eV": -1.1}, "Sn 5s": {"electrons_per_atom": 1.2, "centre_eV": -8.22, "lower_mark_eV": -9.5, "upper_mark_eV": -4.6}, "Sn 5p": {"electrons_per_atom": 3.0, "centre_eV": -2.91, "lower_mark_eV": -5.6, "upper_mark_eV": -1.3}}, "states_at_the_fermi_level_per_eV_per_atom": 0.24, "mean_states_per_eV_per_atom_in_ranges_from_the_fermi_level": {"−1.5 to 0 eV": 0.38, "−0.3 to 0 eV": 0.23, "0 to 0.3 eV": 0.29, "0 to 1.5 eV": 0.5}, "shares_at_the_fermi_level_percent": {"Y 4d": 59, "Al 3p": 17, "Ir 5d": 9, "Sn 5p": 7, "Sn 5s": 1, "the rest": 8}, "states_at_the_fermi_level_per_eV_per_atom_of_its_element": {"Y 4d": 0.42, "Ir 5d": 0.19, "Al 3p": 0.12, "Sn 5s": 0.007, "Sn 5p": 0.079}}, "ground_state": {"method": "r²SCAN", "program": "our DFT code", "energy_above_hull_meV_per_atom": 50, "magnetic_order": "none"}, "notes_on_the_results": {"notes": ["Within 1.5 eV of the Fermi level the density of states, per eV and atom and averaged over about 0.1 eV, is highest (0.86) at the upper end of that range. Within 1.5 eV of the Fermi level it is lowest (0.18) at −0.45 eV."]}, "run_times": {"this_property": ["Our DFT code, r²SCAN single point with density of states (9 atoms, 288 k-points, 1,815-point k-mesh for the density of states): 16 s on 16 vCPUs (AMD EPYC)."]}}